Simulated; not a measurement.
{"formula": "CsPr(SO4)2", "space_group": "Pnna", "property": "orbital make-up of the electronic states", "method": {"name": "r²SCAN, with Löwdin's projections of the states", "program": "our DFT code", "known_error": "In our tests on 61 crystals, our DFT code and VASP agreed within 0.05 eV on a centre and 1 point on a share nine times in ten, but another choice of orbitals often changes a share by 10 to 60% of itself, and typically moves a centre by 0.1 eV, or by 0.3 for an early metal's d and 0.7 for a metal's p."}, "notes": ["Our DFT code projects the states on free atoms' orbitals, made orthogonal by Löwdin's method, and our own script averages over energy, so counts and shares are approximate.", "A shell's centre is the mean energy of the middle 80% of its filled states, over all its element's atoms, and its marks are the means around their 10% and 90% points. Its count includes its share of the bonds, so a formally empty shell has one too.", "What a shell has below the lowest energy that is counted, as in the 2s bands of N, O and F, is left out, so its count can be short.", "Energies are from the valence-band top, and states are counted down to −12 eV, or −17 for Cs 5p. A shell may have gaps between its marks, so its centre is a mean and needn't be a level. Weight in a distant band can pull a mark far out, and the centre too.", "The shares of the highest filled and the lowest empty state are means over any states that are degenerate with them. Those within 0.3 eV can differ, since a flatter band nearby can outweigh that state.", "The rest of the states lies in shells that aren't named, such as most elements' outer s, or in no orbital, as between the atoms. Most metals' empty p shells aren't projected on, so their neighbours' counts and shares take in part of that weight.", "The empty d shell of Cs isn't projected on, so the other atoms' shares take in part of that weight.", "The d shell of Pr is wide enough to take in part of the neighbours' states, so its weight in the filled states can be too high.", "These states are calculated without spin–orbit coupling, which would split Cs 5p.", "The remaining notes are on the crystal's structure and ground state.", "Pr is calculated as trivalent, with its 4f electrons held in the core, so their moment and levels are left out. Its PAW file is pslibrary's, regenerated with an added f projector that was set by agreement with VASP.", "Pr's filled 4f level can really lie above the anions' bands, and narrow the gap greatly.", "The gap in r²SCAN is usually too narrow, unless a real 4f level lies inside it."], "values": {"filled_shells": {"Cs 5p": {"electrons_per_atom": 6.0, "centre_eV": -5.06, "lower_mark_eV": -5.7, "upper_mark_eV": -4.1}, "Pr 5d": {"electrons_per_atom": 1.1, "centre_eV": -3.58, "lower_mark_eV": -7.0, "upper_mark_eV": -0.6}, "S 3p": {"electrons_per_atom": 1.2, "centre_eV": -5.88, "lower_mark_eV": -6.3, "upper_mark_eV": -4.3}, "O 2p": {"electrons_per_atom": 4.9, "centre_eV": -2.55, "lower_mark_eV": -6.3, "upper_mark_eV": -0.3}}, "shares_within_0.3_eV_of_the_valence_band_top_percent": {"O 2p": 98, "Pr 5d": 1, "the rest": 1}, "shares_within_0.3_eV_of_the_conduction_band_bottom_percent": {"Pr 5d": 87, "O 2p": 6, "S 3p": 2, "the rest": 5}, "shares_of_the_highest_filled_state_percent": {"O 2p": 99, "the rest": 1}, "shares_of_the_lowest_empty_state_percent": {"Pr 5d": 85, "O 2p": 5, "S 3p": 3, "the rest": 8}}, "structure": {"cell": {"a": 9.636, "b": 14.142, "c": 5.493}, "sites": [["Cs", "4d", 0.0771, 0.25, 0.25], ["Pr", "4c", 0.25, 0, 0.6768], ["S", "8e", 0.0856, 0.5851, 0.2629], ["O", "8e", 0.0619, 0.1138, 0.776], ["O", "8e", 0.0956, 0.0166, 0.3033], ["O", "8e", 0.1523, 0.6025, 0.5008], ["O", "8e", 0.1576, 0.6387, 0.0672]], "relaxed_in": "r²SCAN", "starting_structure": "a measured one from the Crystallography Open Database"}, "ground_state": {"method": "r²SCAN", "program": "our DFT code", "energy_above_hull_meV_per_atom": 0, "magnetic_order_without_4f_moments": "none"}, "notes_on_the_results": {"notes": ["The highest energy at which Cs 5p holds most of the states is −4.73 eV, and the next band begins 1.15 eV above that."]}, "run_times": {"this_property": ["Our DFT code, r²SCAN single point with density of states (48 atoms, 45 k-points, 240-point k-mesh for the density of states): 2.1 min on 16 vCPUs (AMD EPYC)."]}}